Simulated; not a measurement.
{"material": "amorphous SiO₂/largely crystalline HfO₂ with an oxide layer of 50% P and 50% Zr", "family": "dipole layers between amorphous silica and largely crystalline hafnia", "design": {"dopant": "Zr", "codopant": "P", "share": 50}, "added_cations_1e14_per_cm2": {"P": 3.63, "Zr": 3.63}, "method": "Learned potentials made this structure. NEP89 quenched the two films, and PET-MAD relaxed them, and then, with every mass set to 25 u, melted the middle of the stack at 5000 K, held it at 3200 K for 4.5 ps, cooled it to 1400 K in 9 ps and then to 100 K, and relaxed it. r²SCAN at 500 eV (PAW, Γ point, dipole correction) then relaxed it for up to 12 steps, towards 0.12 eV/Å. Atoms tagged 0 stayed where the potentials put them, and those tagged 2 moved as one body. The undoped stacks' and crystalline oxides' values were calculated beforehand in the DFT code, with the same PAW files. A threshold shift is the vacuum step of a blank, which is the same stack with a layer of HfO₂, less this stack's. In trials with P alone, no chain of bonds joined the silica to the hafnia in 3 of 16 cells. The shift of such a cell is that of two separate faces with the oxide between them, and not of a bonded gate stack.", "check_against_measurements": "This method missed its check: for six elements, differences between mean shifts were 0.32 V off, where 0.25 was allowed and predicting no change gives 0.44. That supports a large change's direction, and not its size. The other quantities are unchecked. No measured shift was compared for P. No measured shift was compared for Zr.", "limits": "There is no silicon channel, gate metal or fixed charge, and the layer was put at the interface by hand. The potentials have no explicit long-range electrostatics. PET-MAD's energies favour large dipoles more than r²SCAN's do, so it probably exaggerates differences between layers. The slab's free faces can set its gap. The melt's height is fixed by an assumed volume for each oxide, which the added thickness mostly repeats.", "note": "This is one small glass. Its step scatters from glass to glass by 0.6 to 1.2 V, depending on the layer, so only the mean of many is a prediction. A state's shares are as the DFT code divides it among the atoms, and another division would give other shares.", "zero_of_the_shifts": "The blank only adds HfO₂ to HfO₂, which should shift nothing, yet its vacuum step lies 0.26 ± 0.05 V from that of the stack with no layer, for an unknown cause. So the zero of these shifts is unsure by about that much, and those from the blank were mostly more negative than the measured ones.", "threshold_shift_of_all_cells_V": {"mean": -0.347, "standard_error": 0.082, "cells": 127, "mean_from_the_stack_with_no_layer": -0.082}, "r2SCAN": {"vacuum_step_hafnia_less_silica_eV": -0.895, "slab_gap_eV": 3.816, "highest_filled_state_shares": {"O": 0.95, "Si": 0.0, "Hf": 0.05, "Zr": 0.0, "P": 0.0}, "lowest_empty_state_shares": {"O": 0.37, "Si": 0.01, "Hf": 0.07, "Zr": 0.55, "P": 0.01}, "threshold_shift_V": -1.028, "largest_force_left_eV_per_angstrom": 0.097, "dopants": {"P": {"effective_coordination_number": 3.93, "oxygen_bond_angstrom": 1.54, "share_of_its_oxygens_on_Si": 0.25, "share_of_its_oxygens_on_Hf": 0.38}, "Zr": {"effective_coordination_number": 4.75, "oxygen_bond_angstrom": 2.047, "share_of_its_oxygens_on_Si": 0.12, "share_of_its_oxygens_on_Hf": 0.53}}, "Si_O_Si_bridges": 43, "oxygens_on_one_Si": 10, "O_O_bonds": 0}, "structure_from_the_learned_potentials": {"cell_angstrom": [10.5, 10.5, 30.0], "elements": "O O O O O Si O Si O O O O Si O Si O Si O Si O O O O Si O Si Si Si O Si O O O Si O Si Si O Si Si O O Si O O Si O Si O O O O O O O Si Si O O O O Si O O O O O O Si O O Si O O O O Hf O Hf Hf Hf Hf O O O O O O O Hf O O O O O O Hf O Hf Hf O O O O O O Hf O O O O Hf O Hf O O O Hf O Hf O O O O Hf O O O O O Hf Hf Hf O O Hf Hf O O Hf O Hf Hf Hf Zr P O Zr O O P O O Zr P P O O O O O O Zr O O O O O O O", "tags": "11101000101010011001111111101001000111111101001000110011101000000100001011211122222121222121112122121111212211212121222222112212221211111211211211111111111111111111111111", "positions_angstrom": [[4.579, 1.616, 10.505], [2.505, 7.616, 9.908], [6.095, 5.577, 11.398], [7.817, 4.798, 8.091], [0.027, 10.198, 13.962], [1.522, 1.25, 6.34], [5.402, 3.393, 7.834], [4.64, 0.647, 6.471], [5.676, 9.738, 10.252], [2.52, 8.545, 5.52], [4.09, 4.693, 9.852], [1.077, 5.396, 6.82], [4.621, 0.287, 9.567], [9.558, 6.74, 8.052], [8.636, 4.002, 6.934], [9.366, 1.069, 9.366], [2.586, 7.454, 11.526], [3.071, 0.876, 6.226], [10.462, 2.067, 8.693], [2.836, 8.978, 12.145], [0.546, 2.304, 14.515], [7.305, 6.891, 9.272], [4.444, 1.423, 13.167], [1.157, 3.772, 14.115], [2.672, 3.811, 14.775], [10.276, 0.969, 14.903], [5.147, 0.225, 13.927], [1.106, 8.886, 6.237], [0.383, 4.982, 14.811], [4.436, 5.568, 5.839], [0.708, 10.421, 5.777], [0.652, 2.936, 9.911], [4.964, 9.688, 5.837], [10.241, 6.297, 6.632], [1.336, 2.779, 5.734], [6.664, 9.475, 11.52], [4.554, 5.09, 11.346], [7.902, 0.037, 11.41], [3.879, 2.17, 11.858], [9.373, 0.468, 10.881], [3.628, 6.293, 11.91], [8.727, 5.627, 10.657], [2.011, 4.146, 6.367], [10.093, 1.605, 11.836], [1.316, 8.785, 7.864], [4.153, 4.334, 8.318], [0.988, 3.847, 12.493], [5.995, 3.208, 6.309], [0.04, 7.7, 5.854], [4.352, 5.691, 7.459], [10.37, 9.695, 10.938], [7.314, 2.795, 13.732], [7.597, 3.036, 6.204], [9.241, 5.176, 5.965], [3.119, 10.151, 9.489], [0.861, 2.587, 11.483], [7.277, 6.545, 10.842], [9.753, 3.099, 7.675], [7.244, 7.956, 11.656], [5.626, 4.54, 5.444], [3.855, 8.33, 7.759], [4.02, 8.399, 6.129], [4.667, 7.1, 5.393], [5.421, 1.825, 5.705], [1.115, 1.322, 7.885], [5.808, 9.691, 12.897], [2.792, 3.655, 7.72], [5.012, 0.698, 8.055], [2.661, 8.774, 8.781], [3.067, 4.83, 5.325], [4.245, 3.721, 12.149], [8.626, 5.834, 9.02], [4.179, 0.95, 19.256], [6.764, 8.367, 18.472], [2.219, 1.996, 24.674], [3.854, 5.867, 19.088], [4.227, 9.836, 20.62], [5.858, 0.405, 21.064], [7.469, 8.394, 24.247], [2.217, 5.807, 23.152], [0.468, 8.395, 24.25], [0.469, 3.143, 24.249], [7.469, 6.921, 22.859], [8.92, 0.45, 20.922], [0.468, 9.645, 22.665], [0.439, 2.325, 19.152], [0.469, 1.672, 22.859], [5.72, 7.249, 24.673], [0.469, 4.395, 22.667], [0.892, 9.188, 12.497], [9.216, 9.688, 24.62], [0.217, 10.384, 18.669], [2.116, 5.346, 21.096], [1.022, 8.596, 17.002], [9.218, 1.996, 24.673], [0.983, 7.501, 19.367], [3.969, 8.394, 24.25], [7.468, 1.671, 22.859], [5.669, 2.016, 18.421], [5.718, 5.807, 23.151], [3.892, 8.389, 19.276], [2.527, 2.982, 20.127], [5.701, 5.59, 21.013], [6.415, 8.008, 15.674], [2.218, 7.247, 24.675], [9.208, 6.321, 17.377], [5.717, 0.558, 23.149], [9.218, 7.247, 24.675], [5.787, 8.332, 20.853], [9.45, 3.72, 16.847], [3.966, 4.393, 22.668], [9.664, 6.731, 19.424], [7.468, 9.644, 22.663], [2.514, 7.412, 18.211], [3.966, 9.644, 22.666], [0.41, 4.985, 18.869], [2.216, 9.689, 24.623], [2.218, 0.558, 23.15], [0.469, 6.922, 22.86], [9.218, 0.559, 23.148], [5.718, 1.998, 24.674], [5.718, 4.439, 24.625], [7.4, 0.444, 18.609], [8.777, 8.206, 20.272], [7.468, 3.143, 24.25], [3.968, 1.671, 22.86], [4.522, 3.273, 17.344], [3.968, 6.92, 22.863], [7.466, 4.394, 22.666], [2.215, 4.438, 24.626], [7.402, 4.212, 20.548], [9.219, 5.808, 23.15], [7.432, 9.559, 20.518], [7.582, 3.023, 18.741], [9.121, 3.065, 20.733], [2.118, 1.166, 19.172], [3.847, 4.446, 20.554], [9.218, 4.437, 24.623], [2.321, 0.172, 20.845], [9.097, 1.592, 19.359], [5.719, 9.689, 24.622], [0.583, 3.975, 20.542], [5.602, 6.933, 19.408], [3.968, 3.143, 24.251], [7.774, 4.601, 17.23], [7.336, 2.001, 14.952], [3.998, 10.207, 14.991], [7.106, 9.502, 17.017], [2.776, 0.39, 17.186], [5.238, 0.012, 17.109], [3.851, 10.021, 16.557], [5.537, 3.216, 20.086], [9.311, 5.515, 20.988], [3.812, 4.687, 16.125], [6.079, 6.512, 15.744], [0.089, 9.75, 17.27], [1.082, 7.258, 12.176], [5.626, 6.073, 17.192], [9.13, 9.33, 16.987], [6.406, 0.682, 14.902], [7.3, 5.63, 15.46], [2.287, 1.813, 11.723], [0.23, 5.214, 16.784], [3.636, 8.538, 16.74], [8.69, 1.226, 15.245], [4.876, 6.027, 14.906], [0.346, 0.494, 16.354], [7.414, 5.624, 19.088], [6.912, 2.679, 16.284], [2.315, 5.784, 16.88]]}, "structure_after_r2SCAN": {"cell_angstrom": [10.5, 10.5, 30.0], "elements": "O O O O O Si O Si O O O O Si O Si O Si O Si O O O O Si O Si Si Si O Si O O O Si O Si Si O Si Si O O Si O O Si O Si O O O O O O O Si Si O O O O Si O O O O O O Si O O Si O O O O Hf O Hf Hf Hf Hf O O O O O O O Hf O O O O O O Hf O Hf Hf O O O O O O Hf O O O O Hf O Hf O O O Hf O Hf O O O O Hf O O O O O Hf Hf Hf O O Hf Hf O O Hf O Hf Hf Hf Zr P O Zr O O P O O Zr P P O O O O O O Zr O O O O O O O", "tags": "11101000101010011001111111101001000111111101001000110011101000000100001011211122222121222121112122121111212211212121222222112212221211111211211211111111111111111111111111", "positions_angstrom": [[4.688, 1.539, 10.544], [2.52, 7.589, 9.88], [6.106, 5.546, 11.397], [7.817, 4.798, 8.091], [-0.099, 9.934, 13.962], [1.522, 1.25, 6.34], [5.402, 3.393, 7.834], [4.64, 0.647, 6.471], [5.698, 9.65, 10.172], [2.52, 8.545, 5.52], [4.098, 4.654, 9.859], [1.077, 5.396, 6.82], [4.649, 0.246, 9.561], [9.558, 6.74, 8.052], [8.636, 4.002, 6.934], [9.385, 1.026, 9.34], [2.541, 7.359, 11.49], [3.071, 0.876, 6.226], [10.462, 2.067, 8.693], [2.678, 8.874, 12.163], [0.518, 2.012, 14.544], [7.286, 6.866, 9.267], [4.368, 1.336, 13.199], [1.13, 3.492, 14.19], [2.655, 3.483, 14.824], [10.225, 0.691, 14.944], [5.088, 0.1, 13.892], [1.106, 8.886, 6.237], [0.375, 4.696, 14.911], [4.436, 5.568, 5.839], [0.708, 10.421, 5.777], [0.61, 2.926, 9.933], [4.964, 9.688, 5.837], [10.241, 6.297, 6.632], [1.336, 2.779, 5.734], [6.657, 9.431, 11.468], [4.569, 5.042, 11.354], [7.884, 0.007, 11.371], [3.923, 2.111, 11.855], [9.374, 0.359, 10.827], [3.631, 6.248, 11.893], [8.733, 5.628, 10.653], [2.011, 4.146, 6.367], [10.187, 1.406, 11.803], [1.316, 8.785, 7.864], [4.153, 4.334, 8.318], [0.952, 3.653, 12.576], [5.995, 3.208, 6.309], [0.04, 7.7, 5.854], [4.352, 5.691, 7.459], [10.266, 9.506, 10.87], [7.391, 2.619, 13.771], [7.597, 3.036, 6.204], [9.241, 5.176, 5.965], [3.131, 10.142, 9.5], [0.882, 2.477, 11.474], [7.279, 6.517, 10.838], [9.753, 3.099, 7.675], [7.268, 7.928, 11.645], [5.626, 4.54, 5.444], [3.855, 8.33, 7.759], [4.02, 8.399, 6.129], [4.667, 7.1, 5.393], [5.421, 1.825, 5.705], [1.115, 1.322, 7.885], [5.737, 9.624, 12.798], [2.792, 3.655, 7.72], [5.012, 0.698, 8.055], [2.661, 8.774, 8.781], [3.067, 4.83, 5.325], [4.301, 3.66, 12.152], [8.626, 5.834, 9.02], [4.172, 0.498, 19.289], [6.763, 7.96, 18.557], [2.177, 1.523, 24.737], [3.841, 5.469, 19.147], [4.185, 9.399, 20.678], [5.819, -0.047, 21.12], [7.427, 7.921, 24.31], [2.175, 5.335, 23.215], [0.427, 7.922, 24.313], [0.427, 2.671, 24.312], [7.427, 6.448, 22.922], [8.885, -0.006, 20.98], [0.426, 9.173, 22.728], [0.41, 1.88, 19.257], [0.427, 1.2, 22.922], [5.678, 6.776, 24.736], [0.427, 3.922, 22.73], [0.726, 8.952, 12.462], [9.175, 9.215, 24.683], [0.245, 9.969, 18.674], [2.073, 4.904, 21.146], [1.047, 8.277, 16.922], [9.176, 1.523, 24.736], [0.933, 7.041, 19.209], [3.927, 7.921, 24.313], [7.426, 1.198, 22.922], [5.644, 1.617, 18.494], [5.676, 5.334, 23.214], [3.861, 8.005, 19.276], [2.521, 2.571, 20.132], [5.671, 5.151, 21.071], [6.391, 7.635, 15.738], [2.176, 6.774, 24.738], [9.167, 5.964, 17.442], [5.676, 0.085, 23.212], [9.176, 6.774, 24.738], [5.734, 7.89, 20.911], [9.446, 3.38, 16.86], [3.924, 3.921, 22.731], [9.605, 6.306, 19.492], [7.426, 9.172, 22.726], [2.518, 7.091, 18.139], [3.925, 9.171, 22.729], [0.291, 4.523, 18.95], [2.174, 9.216, 24.686], [2.176, 0.086, 23.213], [0.427, 6.449, 22.923], [9.177, 0.086, 23.211], [5.676, 1.525, 24.737], [5.676, 3.966, 24.688], [7.371, 0.041, 18.667], [8.763, 7.772, 20.383], [7.426, 2.67, 24.313], [3.927, 1.199, 22.923], [4.498, 2.875, 17.42], [3.926, 6.447, 22.926], [7.424, 3.922, 22.729], [2.174, 3.966, 24.689], [7.386, 3.79, 20.609], [9.177, 5.335, 23.213], [7.398, 9.114, 20.593], [7.578, 2.624, 18.796], [9.079, 2.614, 20.826], [2.119, 0.759, 19.211], [3.814, 4.038, 20.603], [9.176, 3.964, 24.686], [2.294, -0.237, 20.885], [9.065, 1.172, 19.447], [5.677, 9.216, 24.686], [0.553, 3.528, 20.612], [5.579, 6.496, 19.47], [3.927, 2.67, 24.314], [7.767, 4.221, 17.273], [7.332, 1.78, 14.961], [3.99, 9.983, 14.955], [7.105, 9.089, 17.104], [2.796, 0.076, 17.169], [5.27, -0.329, 17.072], [3.867, 9.723, 16.516], [5.512, 2.792, 20.145], [9.261, 5.07, 21.055], [3.824, 4.3, 16.191], [6.058, 6.141, 15.796], [0.092, 9.396, 17.257], [1.031, 7.047, 12.072], [5.585, 5.697, 17.238], [9.13, 8.973, 16.998], [6.348, 0.53, 14.845], [7.29, 5.276, 15.529], [2.35, 1.787, 11.604], [0.219, 4.889, 16.887], [3.654, 8.235, 16.674], [8.647, 0.955, 15.291], [4.868, 5.654, 14.946], [0.31, 0.176, 16.376], [7.395, 5.228, 19.156], [6.89, 2.425, 16.301], [2.324, 5.4, 16.942]]}, "run_times": ["melt and quench of 2 cells with the learned potential PET-MAD, 64 runs (170 atoms): 2,089 to 5,265 s each on 4 vCPUs (AMD EPYC, Intel Xeon).", "r²SCAN relaxation, 128 runs (170 atoms): 126 to 1,198 s each on 16 vCPUs (AMD EPYC, Intel Xeon).", "HSE06 single point, 4 runs (170 atoms): 763 to 935 s each on 16 vCPUs (Intel Xeon)."]}